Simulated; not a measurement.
{"formula": "AlZr3N2", "space_group": "P6_3/mmc", "property": "pair of antisites", "of": {"defect": "Al and Zr on each other's sites", "charge": 0}, "method": {"name": "r²SCAN supercell, relaxed in a fixed cell", "program": "dft", "known_error": "It wasn't checked against measurement; in our tests larger cells changed it by up to 0.52 eV, and may change it by more where the two atoms aren't neighbours or leave their sites."}, "notes": ["Two nearby atoms of unlike elements, from among Al and Zr, were exchanged in a supercell of 108 atoms that repeats every 9.7 Å, and all atoms were relaxed in the fixed cell.", "An element's sites are numbered in the order in which the structure lists them."], "structure": {"cell": {"a": 3.227, "c": 19.819}, "sites": [["Al", "2b", 0, 0, 0.25], ["Zr", "2a", 0, 0, 0], ["Zr", "4f", "1/3", "2/3", 0.1336], ["N", "4f", "1/3", "2/3", 0.566]], "relaxed_in": "r²SCAN", "starting_structure": "a calculated one from the Open Quantum Materials Database"}, "values": {"energy_to_exchange_two_nearby_atoms_eV": 2.55}, "ground_state": {"method": "r²SCAN", "program": "dft", "energy_above_hull_meV_per_atom": 46, "magnetic_order": "none"}, "notes_on_the_results": {"notes": ["The cheapest pair is Al–Zr2 (2.97 Å), whose exchange takes 2.55 eV.", "The mean distance to the atoms that were nearest to each site goes from 3.10 to 3.11 Å with Zr on Al's site (7 Al and 5 Zr, which end at 2.97 to 3.25 Å) and from 2.29 to 2.14 Å with Al on Zr2's site (3 N).", "A learned potential (PET-OMat) gave DFT its first guesses, and found no other low minimum by pushing the atoms around this pair, leaving aside any in which it goes back. Also relaxed: Al–Zr1 (4.95 Å), 0.90 eV higher. That comparison is only on the relaxation's coarser k-points."]}, "run_times": {"this_property": ["The learned potential PET-OMat, relaxations of a supercell with an antisite pair (108 atoms, 2 defect positions): 36 s on 16 vCPUs (AMD EPYC).", "r²SCAN relaxation in a fixed cell, 4 runs (108 atoms, 18 k-points): from 73 s (4 steps) to 2.6 min (6 steps) on 16 vCPUs (AMD EPYC), summing to 7.3 min.", "r²SCAN single point, 5 runs (108 atoms): from 1.9 min (18 k-points, spin-polarised) to 4.6 min (108 k-points) on 16 vCPUs (AMD EPYC), summing to 15 min.", "r²SCAN single point, 2 runs (12 atoms): 5 s (162 k-points) and 39 s (972 k-points) on 4 vCPUs.", "Together these used 6.3 vCPU-hours.", "Its runs, timed or not, include those on the perfect crystal."]}}